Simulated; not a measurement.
{"formula": "Ba7Sn(BO3)6", "space_group": "R-3", "property": "effective masses", "method": {"name": "r²SCAN without spin–orbit coupling or phonons, as the bare bands' conductivity masses, averaged over each edge's carriers at 300 K", "program": "The DFT code and BoltzTraP2 26.3.1", "known_error": "We have no test on bands as narrow as its holes', whose masses depend strongly on the functional, and whose real carriers often hop as small polarons, while in our tests the electrons' masses of 12 semiconductors were 8% off HSE06's."}, "notes": ["A carrier's mass is the harmonic mean over directions.", "The distance to the next band is the least at one k-point, among the states within 0.1 eV of the edge.", "Coordinates of k are in the reciprocal axes of the conventional cell.", "The remaining notes are on the crystal's structure and ground state.", "The gap in r²SCAN is typically 20 to 30% too narrow, by our tests."], "values": {"electron_mass_mₑ": 0.72, "electron_masses_by_direction_mₑ": {"in the ab plane": 0.75, "along c": 0.67}, "electron_density_of_states_mass_mₑ": 0.69, "effective_density_of_conduction_states_at_300_K_per_cm3": 1.5e+19, "conduction_bottom_at": "Γ", "distance_to_the_next_conduction_band_eV": 1.35, "hole_mass_mₑ": 16, "hole_masses_by_direction_mₑ": {"in the ab plane": 14, "along c": 18}, "hole_density_of_states_mass_mₑ": 18, "effective_density_of_valence_states_at_300_K_per_cm3": 1.9e+21, "valence_top_at": "near k = (0.27, 0.4, 0.07)", "distance_to_the_next_valence_band_eV": 0.0}, "structure": {"cell": {"a": 13.11, "c": 9.603}, "sites": [["Ba", "3a", 0, 0, 0], ["Ba", "18f", 0.0357, 0.4665, 0.3037], ["Sn", "3b", 0, 0, 0.5], ["B", "18f", 0.0571, 0.1913, 0.2518], ["O", "18f", 0.0067, 0.2537, 0.2021], ["O", "18f", 0.0315, 0.1494, 0.3907], ["O", "18f", 0.0383, 0.866, 0.1755]], "relaxed_in": "r²SCAN", "starting_structure": "a measured one from the Crystallography Open Database"}, "ground_state": {"method": "r²SCAN", "program": "dft", "energy_above_hull_meV_per_atom": 0, "magnetic_order": "none"}, "run_times": {"this_property": ["r²SCAN single point with band energies, 5 runs (32 atoms, 3×3×3 k-mesh): from 12 s (bands at 23 k-points) to 45 s (bands at 320 k-points) on 16 vCPUs (AMD EPYC), summing to 2.5 min.", "r²SCAN single point with band energies (32 atoms, 3×3×3 k-mesh, bands at 1 k-point): 14 s on 4 vCPUs (AMD EPYC).", "BoltzTraP2, band interpolation and Boltzmann transport (32 atoms, 7 bands, 370 irreducible k-points): 4 s on 4 vCPUs (AMD EPYC).", "Together these used 40 vCPU-minutes."]}}